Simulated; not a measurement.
{"formula": "Ca2SbAs2", "space_group": "P4/mbm", "property": "electric field gradients and quadrupole couplings", "method": {"name": "r²SCAN+rVV10", "program": "dft", "known_error": "In our tests on 74 crystals, 83 quadrupole couplings of various elements lay typically 10% from the measured ones, and within 25% four times in five, though small ones can be far off."}, "notes": ["The gradients are for atoms at rest. Vzz is the tensor's principal value of largest size. A coupling is the size of eQVzz/h, for the isotope's tabulated quadrupole moment Q (Stone, IAEA, INDC(NDS)-0833, 2021).", "Spin–orbit coupling is left out, which can move the gradients at and beside Sb. In our tests it moved some heavy elements' by next to nothing, and Bi's in Bi₂Se₃ by over half."], "caution": "Some of these results are doubtful; see the notes after them.", "structure": {"cell": {"a": 7.816, "c": 4.018}, "sites": [["Ca", "4g", 0.1491, 0.6491, 0], ["Sb", "2b", 0, 0, 0.5], ["As", "4h", 0.3405, 0.8405, 0.5]], "relaxed_in": "r²SCAN+rVV10", "starting_structure": "a calculated one from the Alexandria database"}, "values": {"sites": {"Ca": {"Vzz_1e21_V_per_m2": 2.35, "asymmetry": 0.56, "isotope": "43Ca", "quadrupole_coupling_size_MHz": 2.32, "highest_NQR_line_MHz": 0.48}, "Sb": {"Vzz_1e21_V_per_m2": -28.0, "asymmetry": 0.0, "isotope": "121Sb", "quadrupole_coupling_size_MHz": 367, "highest_NQR_line_MHz": 110}, "As": {"Vzz_1e21_V_per_m2": 21.1, "asymmetry": 0.06, "Vzz_axis": "at right angles to c", "isotope": "75As", "quadrupole_coupling_size_MHz": 159, "highest_NQR_line_MHz": 79.3}}}, "ground_state": {"method": "r²SCAN+rVV10", "program": "dft", "energy_above_hull_meV_per_atom": 104, "magnetic_order": "none"}, "notes_on_the_results": {"notes": ["Among the atoms of As, Vzz lies along 2 different directions.", "By Löwdin's projections, As's p orbital along the axis of Vzz holds 1.10 electrons, and the two across it 1.42 each on average. These counts move charge from anions to cations, so they compare only between sites with like neighbours, and to about 0.03 electron. In our tests such counts followed large changes of a gradient, but not always those of about 10%.", "At Ca and Sb, a coarser mesh of k-points may change the gradient by up to a quarter, or by 0.04 × 10²¹ V/m² where it is small."]}, "run_times": {"this_property": ["r²SCAN+rVV10 single point with electric field gradients, 2 runs (10 atoms): 13 s (704 k-points) and 17 s (1,620 k-points) on 16 vCPUs (AMD EPYC).", "r²SCAN+rVV10 single point (10 atoms, 350 k-points): 32 s on 4 vCPUs (Intel Xeon).", "Together these used 10 vCPU-minutes."]}}